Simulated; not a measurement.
{"title": "N (adatom) + As (top layer) → N (top layer) + As (adatom), on GaAs(110), with its path", "sort": "an adatom's exchange into the top layer", "process": "epitaxy on GaAs from the vapour, or its doping, pretreatment or contamination", "equation": "N (adatom) + As (top layer) → N (top layer) + As (adatom)", "surface": "GaAs(110): unreconstructed, and the face of cleavage rather than the usual one of growth. It is clean. Before the step it holds one adatom, in the lowest place that was found outside the top layer. The displaced atom ends wherever the lowest path that was found leaves it, which needn't be its own lowest place.", "series": [{"series": "an adatom's exchange into the top layer, as the dopant changes (its sublattice: anion sites; crystal: GaAs; face: (110); cover: none)", "what_changes": "the dopant", "here": "N"}, {"series": "an adatom's exchange into the top layer, as the crystal changes (dopant: N; its sublattice: anion sites; face: (110); cover: none)", "what_changes": "the crystal", "here": "GaAs"}], "method": {"slab": "The slab has 5 atomic layers, and was built at the bulk's r²SCAN+rVV10 lattice constants. Its lowest layer is held, as is the underside's ending of H. The top's reconstruction and cover were chosen, and weren't tested against others. For this record DFT relaxed all but the 24 held atoms of the slab's 73 (Ga₃₀As₃₀NH₁₂), in a periodic cell of 11.98 by 11.30 Å at 90° (1.35 nm²) that is 22.5 Å high.", "dft": "Plane-wave PAW DFT in our DFT code, with a cutoff of 510 eV (around which the plane waves fade out), a 2×2 mesh of k-points shifted from Γ by 0.5 and 0.5 of a step, Gaussian smearing of 0.02 eV and a dipole correction. Structures were converged on r²SCAN+rVV10's own forces, to 0.03 eV/Å unless a doubt says otherwise, by our optimiser, in which a learned potential only chooses the next point. Each energy is then a single point with a search for lower electronic states, magnetic ones included. The values in HSE06-D3(BJ), rev-vdW-DF2 and RPBE are such single points on r²SCAN+rVV10's structures, and not those methods' own minima or saddles. RPBE has no dispersion term, so can put a state that dispersion binds, as it does a large adsorbed molecule, far too high.", "search": "Paths were searched with the potential PET-MAD (PET-MAD-S 1.6, learned from r²SCAN without spin), with D3(BJ) added. It relaxed 32 chains of images to 4 given ends, and found 27 paths, repeats included. 3 of the lowest paths were then tried in DFT. The record gives one that runs downhill from the gas if there is one, and otherwise the lowest, preferring those without side reactions. Each saddle has a negative curvature in DFT, and was followed down on both sides. A lower path, or another reaction altogether, may exist.", "zero_point_terms": "They are harmonic, from the vibrations of 5 atoms at and around the reacting bonds, with all the others held. Each is for r²SCAN+rVV10's own states, and needn't suit a method whose value is between others. ", "warnings": "The optimiser's points go through the program's interface for dynamics, which can warn of a trajectory's energy whenever the search jumps to an unrelated structure. A real change of electronic state at a given structure shows against its single point, and is then listed as a doubt."}, "known_errors": ["This sort of step hasn't been checked against measurements. Where 17 of our saddles' energies from the gas were set against experiments, mostly for small molecules on silicon and metals, r²SCAN+rVV10 was off by 0.38 eV on average (70% of their mean size), and too low in 16. On the same structures the error was 0.30 eV (55%) in rev-vdW-DF2, 0.28 eV (51%) in RPBE.", "In 94 random steps of this kind, a second search with two to four times the tries found a path more than 0.1 eV lower, or one with no barrier, in 6, where barriers averaged 1.0 eV. Six slower ones hadn't ended, and neither search can find a mechanism that wasn't among its routes.", "On our structures, mostly of non-metals, VASP's single points repeated 133 of r²SCAN+rVV10's barriers to 0.008 eV on average (1% of their mean size), and 159 reaction energies to 0.012 eV (1%). A finer k-mesh moved such values by under 0.01 eV on average (under 1%), and by 0.17 eV at most.", "Energies are electronic ones, extrapolated to no smearing, with no zero-point, thermal or entropy terms and no spin–orbit coupling. They hold for this slab and coverage, and the slab's size wasn't varied for this case."], "reacting_bonds": {"site_and_mechanism": "the N adatom takes a top As atom's place, and pushes it out onto the surface"}, "outcome": "Two saddles were found on the path.", "values": [{"quantity": "barrier", "definition": "The energy of saddle 2 less that of intermediate 1. It's the path's largest rise from a minimum to a later saddle.", "eV": {"r²SCAN+rVV10": 1.39, "HSE06-D3(BJ)": 1.47, "rev-vdW-DF2": 1.13, "RPBE": 1.17}, "agreement": "The slab's 3 methods with dispersion span 0.34 eV, or 24% of r²SCAN+rVV10's value.", "zero_point_term_to_add_eV": {"r²SCAN+rVV10": -0.02}}, {"quantity": "reverse barrier", "definition": "The energy of saddle 2 less that of the path's end. It's the largest such rise on the way back from the path's end. In RPBE, another of the path's saddles or minima gives a larger value, which is the one given.", "eV": {"r²SCAN+rVV10": 1.5, "HSE06-D3(BJ)": 1.57, "rev-vdW-DF2": 1.22, "RPBE": 1.41}, "agreement": "The slab's 3 methods with dispersion span 0.35 eV, or 23% of r²SCAN+rVV10's value.", "zero_point_term_to_add_eV": {"r²SCAN+rVV10": -0.03}}, {"quantity": "reaction energy", "definition": "The energy of the path's end less that of the surface before the step. It's negative where the step releases energy. The product is the minimum in which this path ends, and may not be the lowest.", "eV": {"r²SCAN+rVV10": -0.7, "HSE06-D3(BJ)": -0.66, "rev-vdW-DF2": -0.69, "RPBE": -0.71}, "agreement": "The slab's 3 methods with dispersion agree on the sign, and span 0.04 eV, or 6% of r²SCAN+rVV10's value. RPBE, without dispersion, has the same sign as r²SCAN+rVV10.", "zero_point_term_to_add_eV": {"r²SCAN+rVV10": 0.02}}], "rate_constants": {"about": "log₁₀ of rates in s⁻¹ over one saddle at one site, by harmonic transition-state theory. Each takes its method's energies, and r²SCAN+rVV10's quantum vibrations of the atoms that the zero-point terms cover, with those under 50 cm⁻¹ raised to that. The spread is that of the methods with dispersion. It isn't the whole error, since tunnelling, other paths, anharmonic motion and the other atoms' entropy are left out. None is given where a barrier is too low for the theory, or from a molecule that the method binds by under 3kT. They haven't been checked against measurements, and aren't rates of growth or etching.", "tables": [{"of": "From intermediate 1 over saddle 2. ", "rates": [{"celsius": 400, "log10_per_second": {"r²SCAN+rVV10": 2.2, "HSE06-D3(BJ)": 1.6, "rev-vdW-DF2": 4.2, "RPBE": 3.9}, "spread_in_decades": 2.6}, {"celsius": 550, "log10_per_second": {"r²SCAN+rVV10": 4.1, "HSE06-D3(BJ)": 3.6, "rev-vdW-DF2": 5.7, "RPBE": 5.5}, "spread_in_decades": 2.1}, {"celsius": 700, "log10_per_second": {"r²SCAN+rVV10": 5.4, "HSE06-D3(BJ)": 5.0, "rev-vdW-DF2": 6.8, "RPBE": 6.6}, "spread_in_decades": 1.8}]}, {"of": "Backwards from the path's end over saddle 2. In RPBE another saddle or minimum gives a larger rise, so there the step is probably slower.", "rates": [{"celsius": 400, "log10_per_second": {"r²SCAN+rVV10": 1.7, "HSE06-D3(BJ)": 1.2, "rev-vdW-DF2": 3.8, "RPBE": 2.9}, "spread_in_decades": 2.6}, {"celsius": 550, "log10_per_second": {"r²SCAN+rVV10": 3.7, "HSE06-D3(BJ)": 3.3, "rev-vdW-DF2": 5.4, "RPBE": 4.7}, "spread_in_decades": 2.1}, {"celsius": 700, "log10_per_second": {"r²SCAN+rVV10": 5.1, "HSE06-D3(BJ)": 4.8, "rev-vdW-DF2": 6.6, "RPBE": 6.0}, "spread_in_decades": 1.8}]}]}, "states": {"about": "All of these are r²SCAN+rVV10's, unless a key names another method. An atom's number is its place in the cell, and a bonded neighbour is any atom within about 1.3 times the sum of the covalent radii, which at a saddle can be a mere contact. Energies count from the surface before the step, with any arriving gas far away. An imaginary wavenumber is from DFT's curvature along a direction that the optimiser's model gave, so its size is a lower limit. Atoms' moments are Hirshfeld's. A slab's gap and edges are those of the whole thin slab at its k-points, surface states and underside included, so they aren't the material's own. Those points omit Γ, so they can overstate even the slab's gap, and serve only to compare states. The dipole is the whole cell's, and is positive where its positive end is on top.", "in_order": [{"state": "the surface before the step", "is": "a minimum", "energy_eV": 0.0, "bonded_neighbours_Å": {"As2": "N73 1.80, Ga5 2.42, Ga14 2.52, Ga4 3.03", "N73": "As2 1.80, Ga4 1.84"}, "bader_charges_e": {"As2": 0.21, "N73": -1.15}, "moments_muB": {"cell": 1.0, "N73": 0.59, "As2": 0.14}, "gap_eV": {"r²SCAN+rVV10": 1.26, "HSE06-D3(BJ)": 1.79}, "band_edges_from_the_vacuum_eV": {"r²SCAN+rVV10": {"highest_filled": -5.57, "lowest_empty": -4.31}, "HSE06-D3(BJ)": {"highest_filled": -5.78, "lowest_empty": -3.99}}, "dipole_e_Å": -0.21}, {"state": "the path's start", "is": "a minimum", "energy_eV": 0.0}, {"state": "saddle 1", "is": "a saddle", "energy_eV": 0.53, "imaginary_wavenumber_per_cm": 90, "bonded_neighbours_Å": {"As2": "N73 1.78, Ga5 2.40, Ga14 2.48", "N73": "As2 1.78, Ga4 1.80"}, "bader_charges_e": {"As2": 0.22, "N73": -1.29}, "moments_muB": {"cell": 1.0, "N73": 0.53, "As2": 0.15}, "gap_eV": {"r²SCAN+rVV10": 0.91, "HSE06-D3(BJ)": 1.44}, "dipole_e_Å": -0.08}, {"state": "intermediate 1", "is": "a minimum", "energy_eV": -0.6, "bonded_neighbours_Å": {"As2": "N73 1.84, Ga5 2.44, Ga4 2.64", "N73": "As2 1.84, Ga14 1.89, Ga4 1.91"}, "bader_charges_e": {"As2": 0.23, "N73": -1.47}, "moments_muB": {"cell": 1.0, "As2": 0.52, "N73": 0.22}, "gap_eV": {"r²SCAN+rVV10": 1.01, "HSE06-D3(BJ)": 1.57}, "dipole_e_Å": -0.08, "other_bonds_since_the_reactants": "Ga14–N73 formed, and As2–Ga14 parted"}, {"state": "saddle 2", "is": "a saddle", "energy_eV": 0.8, "imaginary_wavenumber_per_cm": 144, "bonded_neighbours_Å": {"As2": "Ga5 2.26, N73 2.27, As3 2.86", "N73": "Ga4 1.92, Ga14 1.93, Ga5 2.03, As2 2.27"}, "bader_charges_e": {"As2": 0.01, "N73": -1.46}, "moments_muB": {"cell": 1.0, "As2": 0.39, "As3": 0.31}, "gap_eV": {"r²SCAN+rVV10": 0.72, "HSE06-D3(BJ)": 1.08}, "dipole_e_Å": -0.15, "other_bonds_since_the_reactants": "As2–As3, Ga5–N73 and Ga14–N73 formed, and As2–Ga4, As2–Ga14 and As3–Ga5 parted"}, {"state": "the path's end", "is": "a minimum", "energy_eV": -0.7, "bonded_neighbours_Å": {"As2": "Ga5 2.37, As3 2.41", "N73": "Ga5 1.85, Ga4 1.86, Ga14 1.91"}, "bader_charges_e": {"As2": -0.18, "N73": -1.55}, "moments_muB": {"cell": 1.0, "As2": 0.71}, "gap_eV": {"r²SCAN+rVV10": 1.19, "HSE06-D3(BJ)": 1.65}, "dipole_e_Å": -0.09, "other_bonds_since_the_reactants": "As2–As3, Ga5–N73 and Ga14–N73 formed, and As2–Ga4, As2–Ga14, As2–N73 and As3–Ga5 parted"}]}, "structures": {"about": "Positions in Å of the reacting groups and the atoms that hold them, with the vacuum along +z. The slab is periodic in its plane, so two bonded atoms may be printed a cell apart. The minima and saddles are r²SCAN+rVV10's.", "the path's start": "As2 4.30 1.13 15.63; As3 8.15 1.08 15.50; Ga4 1.74 2.62 14.99; Ga5 6.26 2.34 14.85; Ga14 3.99 0.00 13.39; N73 3.28 2.58 15.99", "saddle 1": "As2 4.40 0.88 15.58; As3 8.00 1.08 15.47; Ga4 1.50 2.64 14.84; Ga5 6.12 2.41 14.90; Ga14 4.11 -0.12 13.34; N73 2.89 1.50 14.88", "saddle 2": "As2 5.34 1.01 16.32; As3 8.10 0.91 15.60; Ga4 2.12 2.15 14.70; Ga5 5.45 2.68 14.81; Ga14 3.97 0.02 13.28; N73 3.89 1.41 14.63", "the path's end": "As2 7.00 2.53 16.65; As3 8.41 0.89 15.60; Ga4 2.18 2.20 14.64; Ga5 5.36 2.41 14.95; Ga14 3.97 0.03 13.31; N73 3.85 1.39 14.65"}, "run_times": ["relaxations with the learned potential PET-MAD and D3(BJ), 6 runs (73 atoms): 53 to 217 s each on 8 vCPUs (AMD EPYC).", "r²SCAN+rVV10 relaxation in our DFT code, with the learned potential PET-MAD choosing the steps, 4 runs (73 atoms): 237 to 461 s each on 16 vCPUs (AMD EPYC).", "r²SCAN+rVV10 single point in our DFT code, with a search for lower electronic states, 21 runs (73 atoms): 133 to 805 s each on 16 vCPUs (AMD EPYC, Intel Xeon).", "search for the step's paths with the learned potential PET-MAD and D3(BJ), 2 runs (73 atoms): 4,830 to 5,804 s each on 16 vCPUs (AMD EPYC).", "r²SCAN+rVV10 search for saddles and their ends in our DFT code, with the learned potential PET-MAD choosing the steps, 2 runs (73 atoms): 13,748 to 19,469 s each on 16 vCPUs (AMD EPYC, Intel Xeon).", "rev-vdW-DF2 single point in our DFT code, with a search for lower electronic states (73 atoms): 162 s on 16 vCPUs (AMD EPYC).", "RPBE single point in our DFT code, with a search for lower electronic states (73 atoms): 132 s on 16 vCPUs (AMD EPYC).", "HSE06-D3(BJ) single point in our DFT code, with a search for lower electronic states (73 atoms): 22 s on one H200.", "rev-vdW-DF2 single points on 4 structures in our DFT code, with a search for lower electronic states (73 atoms): 1,522 s on 16 vCPUs (Intel Xeon).", "RPBE single points on 4 structures in our DFT code, with a search for lower electronic states (73 atoms): 720 s on 16 vCPUs (AMD EPYC).", "HSE06-D3(BJ) single points on 4 structures in our DFT code, with a search for lower electronic states (73 atoms): 88 s on one H200.", "r²SCAN+rVV10 force constants by finite differences in our DFT code, 13 runs (73 atoms): 726 to 2,480 s each on 16 vCPUs (AMD EPYC, Intel Xeon).", "rev-vdW-DF2 single points on 7 structures in our DFT code, with a search for lower electronic states (73 atoms): 1,128 s on 16 vCPUs (Intel Xeon).", "RPBE single points on 7 structures in our DFT code, with a search for lower electronic states (73 atoms): 3,108 s on 16 vCPUs (Intel Xeon).", "HSE06-D3(BJ) single points on 7 structures in our DFT code, with a search for lower electronic states (73 atoms): 180 s on one H100."]}